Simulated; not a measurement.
{"formula": "Y2Rh2Zn", "space_group": "C2/c", "property": "orbital make-up of the electronic states", "method": {"name": "r²SCAN, with Löwdin's projections of the states", "program": "our DFT code", "known_error": "In our tests on 61 crystals, our DFT code and VASP agreed within 0.05 eV on a centre and 1 point on a share nine times in ten, but another choice of orbitals often changes a share by 10 to 60% of itself, and typically moves a centre by 0.1 eV, or by 0.3 for an early metal's d and 0.7 for a metal's p."}, "notes": ["Our DFT code projects the states on free atoms' orbitals, made orthogonal by Löwdin's method, and our own script averages over energy, so counts and shares are approximate.", "A shell's centre is the mean energy of the middle 80% of its filled states, over all its element's atoms, and its marks are the means around their 10% and 90% points. Its count includes its share of the bonds, so a formally empty shell has one too.", "In our tests against measurement (in arXiv:1505.05245 and arXiv:2007.11150), r²SCAN put the d states of Zn and Cd 1.6 to 3.2 eV too high.", "Energies are from the Fermi level, and states are counted down to −12 eV, or −17 for Y 4d and Zn 3d. A shell may have gaps between its marks, so its centre is a mean and needn't be a level. Weight in a distant band can pull a mark far out, and the centre too.", "Densities of states are of both spins, and are converged to about 5%, except beside narrow peaks and in dips. Those at the Fermi level are averaged over about 0.1 eV, so beside a steep edge they take in its tail.", "The rest of the states lies in shells that aren't named, such as most elements' outer s, or in no orbital, as between the atoms. Most metals' empty p shells aren't projected on, so their neighbours' counts and shares take in part of that weight.", "The d shell of Y is wide enough to take in part of the neighbours' states, so its weight in the filled states and at the Fermi level can be too high."], "values": {"filled_shells": {"Y 4d": {"electrons_per_atom": 2.0, "centre_eV": -2.36, "lower_mark_eV": -4.4, "upper_mark_eV": -0.4}, "Rh 4d": {"electrons_per_atom": 8.5, "centre_eV": -2.4, "lower_mark_eV": -3.6, "upper_mark_eV": -1.2}, "Zn 3d": {"electrons_per_atom": 9.9, "centre_eV": -7.16, "lower_mark_eV": -7.2, "upper_mark_eV": -7.1}}, "states_at_the_fermi_level_per_eV_per_atom": 0.51, "mean_states_per_eV_per_atom_in_ranges_from_the_fermi_level": {"−1.5 to 0 eV": 0.67, "−0.3 to 0 eV": 0.49, "0 to 0.3 eV": 0.49, "0 to 1.5 eV": 0.7}, "shares_at_the_fermi_level_percent": {"Y 4d": 44, "Rh 4d": 26, "Zn 3d": 1, "the rest": 29}, "states_at_the_fermi_level_per_eV_per_atom_of_its_element": {"Y 4d": 0.57, "Rh 4d": 0.33, "Zn 3d": 0.013}}, "structure": {"cell": {"a": 10.117, "b": 5.35, "c": 7.659, "beta": 106.41}, "sites": [["Y", "8f", 0.1458, 0.1493, 0.149], ["Rh", "8f", 0.1329, 0.3551, 0.5109], ["Zn", "4e", 0, 0.6448, 0.25]], "relaxed_in": "r²SCAN", "starting_structure": "a calculated one from the Alexandria database"}, "ground_state": {"method": "r²SCAN", "program": "our DFT code", "energy_above_hull_meV_per_atom": 31, "magnetic_order": "none"}, "notes_on_the_results": {"notes": ["Within 1.5 eV of the Fermi level the density of states, per eV and atom and averaged over about 0.1 eV, is highest (1.19) at −1.15 eV. Within 1.5 eV of the Fermi level it is lowest (0.42) at −0.30 eV.", "The remaining notes are on the crystal's structure and ground state.", "The crystal lies 31 meV per atom above another structure of this formula, one from OQMD in space group Immm."]}, "run_times": {"this_property": ["Our DFT code, r²SCAN single point with density of states (10 atoms, 320 k-points, 1,764-point k-mesh for the density of states): 24 s on 16 vCPUs (AMD EPYC)."]}}